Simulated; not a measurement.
{"formula": "KCdGeP2", "space_group": "P-1", "property": "electric field gradients and quadrupole couplings", "method": {"name": "r²SCAN+rVV10", "program": "dft", "known_error": "In our tests on 74 crystals, 83 quadrupole couplings of various elements lay typically 10% from the measured ones, and within 25% four times in five, though small ones can be far off."}, "notes": ["The gradients are for atoms at rest. Vzz is the tensor's principal value of largest size. A coupling is the size of eQVzz/h, for the isotope's tabulated quadrupole moment Q (Stone, IAEA, INDC(NDS)-0833, 2021). A site's number counts its element's sites in the structure's order.", "The remaining notes are on the crystal's structure and ground state.", "The gap in r²SCAN+rVV10 is typically 20 to 30% too narrow, by our tests."], "caution": "Some of these results are doubtful; see the notes after them.", "values": {"sites": {"K1": {"Vzz_1e21_V_per_m2": 1.11, "asymmetry": 0.79, "Vzz_axis": "towards a neighbouring P", "isotope": "39K", "quadrupole_coupling_size_MHz": 1.62, "highest_NQR_line_MHz": 0.892}, "K2": {"Vzz_1e21_V_per_m2": -0.89, "asymmetry": 0.66, "Vzz_axis": "at 51° to its shortest bond (to P)", "isotope": "39K", "quadrupole_coupling_size_MHz": 1.3, "highest_NQR_line_MHz": 0.694}, "Cd1": {"Vzz_1e21_V_per_m2": 21.9, "asymmetry": 0.12}, "Cd2": {"Vzz_1e21_V_per_m2": -9.34, "asymmetry": 0.92}, "Ge1": {"Vzz_1e21_V_per_m2": -4.01, "asymmetry": 0.51, "isotope": "73Ge", "quadrupole_coupling_size_MHz": 19.0, "highest_NQR_line_MHz": 3.1}, "Ge2": {"Vzz_1e21_V_per_m2": -3.52, "asymmetry": 0.97, "isotope": "73Ge", "quadrupole_coupling_size_MHz": 16.7, "highest_NQR_line_MHz": 2.55}, "P1": {"Vzz_1e21_V_per_m2": -6.06, "asymmetry": 0.74}, "P2": {"Vzz_1e21_V_per_m2": 6.07, "asymmetry": 0.15}, "P3": {"Vzz_1e21_V_per_m2": 6.54, "asymmetry": 0.85}, "P4": {"Vzz_1e21_V_per_m2": 4.24, "asymmetry": 0.43}}}, "structure": {"cell": {"a": 7.841, "b": 8.247, "c": 8.462, "alpha": 70.23, "beta": 75.37, "gamma": 73.73}, "sites": [["K", "2i", 0.0426, 0.2372, 0.181], ["K", "2i", 0.0545, 0.196, 0.6963], ["Cd", "2i", 0.4678, 0.8215, 0.6665], ["Cd", "2i", 0.4924, 0.9006, 0.1896], ["Ge", "2i", 0.338, 0.55, 0.5272], ["Ge", "2i", 0.4542, 0.5878, 0.1005], ["P", "2i", 0.258, 0.4455, 0.3338], ["P", "2i", 0.258, 0.8607, 0.4642], ["P", "2i", 0.2789, 0.4041, 0.8183], ["P", "2i", 0.3008, 0.8696, 0.9633]], "relaxed_in": "r²SCAN+rVV10", "starting_structure": "a guess, made by putting other elements into another crystal's structure, and relaxing or resizing it with learned potentials"}, "ground_state": {"method": "r²SCAN+rVV10", "program": "dft", "energy_above_hull_meV_per_atom": 0, "magnetic_order": "none"}, "notes_on_the_results": {"notes": ["Where the asymmetry is near 1, Vzz's sign and axis say little."]}, "run_times": {"this_property": ["r²SCAN+rVV10 single point with electric field gradients (20 atoms, 80 k-points): 20 s on 16 vCPUs (Intel Xeon)."]}}